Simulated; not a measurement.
{"material": "amorphous SiO₂/largely crystalline HfO₂ with an oxide layer of 75% P and 25% Zr", "family": "dipole layers between amorphous silica and largely crystalline hafnia", "design": {"dopant": "Zr", "codopant": "P", "share": 75}, "added_cations_1e14_per_cm2": {"P": 5.44, "Zr": 1.81}, "method": "Learned potentials made this structure. NEP89 quenched the two films, and PET-MAD relaxed them, and then, with every mass set to 25 u, melted the middle of the stack at 5000 K, held it at 3200 K for 4.5 ps, cooled it to 1400 K in 9 ps and then to 100 K, and relaxed it. r²SCAN at 500 eV (PAW, Γ point, dipole correction) then relaxed it for up to 12 steps, towards 0.12 eV/Å. Atoms tagged 0 stayed where the potentials put them, and those tagged 2 moved as one body. The undoped stacks' and crystalline oxides' values were calculated beforehand in the DFT code, with the same PAW files. A threshold shift is the vacuum step of a blank, which is the same stack with a layer of HfO₂, less this stack's. In trials with P alone, no chain of bonds joined the silica to the hafnia in 3 of 16 cells. The shift of such a cell is that of two separate faces with the oxide between them, and not of a bonded gate stack.", "check_against_measurements": "This method missed its check: for six elements, differences between mean shifts were 0.32 V off, where 0.25 was allowed and predicting no change gives 0.44. That supports a large change's direction, and not its size. The other quantities are unchecked. No measured shift was compared for P. No measured shift was compared for Zr.", "limits": "There is no silicon channel, gate metal or fixed charge, and the layer was put at the interface by hand. The potentials have no explicit long-range electrostatics. PET-MAD's energies favour large dipoles more than r²SCAN's do, so it probably exaggerates differences between layers. The slab's free faces can set its gap. The melt's height is fixed by an assumed volume for each oxide, which the added thickness mostly repeats.", "note": "This is one small glass. Its step scatters from glass to glass by 0.6 to 1.2 V, depending on the layer, so only the mean of many is a prediction. A state's shares are as the DFT code divides it among the atoms, and another division would give other shares.", "zero_of_the_shifts": "The blank only adds HfO₂ to HfO₂, which should shift nothing, yet its vacuum step lies 0.26 ± 0.05 V from that of the stack with no layer, for an unknown cause. So the zero of these shifts is unsure by about that much, and those from the blank were mostly more negative than the measured ones.", "threshold_shift_of_all_cells_V": {"mean": -0.471, "standard_error": 0.108, "cells": 128, "mean_from_the_stack_with_no_layer": -0.206}, "r2SCAN": {"vacuum_step_hafnia_less_silica_eV": -0.279, "slab_gap_eV": 4.0, "highest_filled_state_shares": {"O": 0.95, "Si": 0.0, "Hf": 0.05, "Zr": 0.01, "P": 0.0}, "lowest_empty_state_shares": {"O": 0.4, "Si": 0.0, "Hf": 0.57, "Zr": 0.02, "P": 0.0}, "threshold_shift_V": -1.347, "largest_force_left_eV_per_angstrom": 0.067, "dopants": {"P": {"effective_coordination_number": 3.88, "oxygen_bond_angstrom": 1.537, "share_of_its_oxygens_on_Si": 0.23, "share_of_its_oxygens_on_Hf": 0.5}, "Zr": {"effective_coordination_number": 5.81, "oxygen_bond_angstrom": 2.111, "share_of_its_oxygens_on_Si": 0.0, "share_of_its_oxygens_on_Hf": 0.67}}, "Si_O_Si_bridges": 45, "oxygens_on_one_Si": 6, "O_O_bonds": 0}, "structure_from_the_learned_potentials": {"cell_angstrom": [10.5, 10.5, 30.0], "elements": "O Si O O O O O O O O O O O Si Si Si O O Si Si O O O O Si Si O Si Si O Si O Si O O O O Si O Si Si O O O Si O O O O O Si O O O O O O O Si O Si O Si O O Si Si Si Si O O O O Hf O O O Hf O O O Hf O O Hf O O Hf Hf O O Hf O O O O Hf O O O O Hf Hf O Hf O Hf Hf O Hf O O O Hf O O Hf O O Hf O O O Hf Hf O Hf O O O O Hf Hf O O Hf O O O O O Hf O O O Zr O O O O O O P O O P P O O O O P O O P O O Zr P O O", "tags": "100110001110111100110010000011100110110001111101011010011110000111001100121121222111221122211111122121222221211212221121221121112212211221112221111111111111111111111111111", "positions_angstrom": [[7.663, 9.805, 11.459], [8.002, 7.991, 6.015], [7.133, 3.147, 7.386], [7.974, 6.522, 9.472], [1.108, 6.678, 10.429], [8.863, 3.274, 5.478], [6.727, 7.056, 5.629], [1.797, 2.548, 8.465], [8.505, 1.86, 15.191], [4.158, 6.113, 13.038], [3.405, 7.946, 9.959], [3.029, 1.208, 6.551], [10.138, 10.219, 12.088], [6.563, 0.418, 10.959], [9.636, 3.737, 11.601], [2.865, 6.718, 13.872], [7.755, 9.486, 5.354], [6.931, 1.698, 5.129], [4.638, 5.328, 11.665], [2.403, 1.002, 13.822], [6.109, 5.636, 7.761], [7.339, 0.576, 7.49], [10.229, 3.631, 10.08], [2.779, 5.827, 8.367], [5.842, 5.8, 6.174], [6.678, 1.872, 8.257], [9.803, 2.257, 7.934], [6.895, 0.259, 5.931], [4.62, 8.935, 9.433], [1.545, 6.887, 12.948], [0.356, 6.61, 11.887], [10.271, 7.116, 8.146], [10.006, 3.238, 6.616], [1.958, 0.993, 12.288], [5.315, 3.91, 12.095], [5.298, 10.439, 5.933], [5.736, 5.9, 10.59], [6.638, 3.05, 12.473], [10.113, 4.796, 7.061], [2.876, 5.554, 6.767], [8.895, 7.682, 8.805], [7.028, 1.533, 9.811], [8.008, 3.62, 11.786], [5.24, 10.054, 10.493], [9.165, 9.137, 11.37], [10.244, 2.406, 12.347], [8.03, 8.326, 7.6], [3.269, 5.312, 10.802], [1.516, 6.285, 6.182], [2.327, 2.539, 14.331], [0.426, 1.066, 11.719], [4.183, 9.732, 8.099], [6.338, 1.472, 12.196], [0.881, 2.665, 5.966], [4.234, 6.1, 6.044], [9.346, 8.875, 9.789], [3.803, 0.226, 14.339], [3.361, 8.298, 14.193], [2.623, 6.481, 9.852], [3.01, 3.944, 6.574], [10.464, 6.344, 6.722], [6.355, 4.455, 5.359], [4.367, 0.51, 7.137], [10.182, 5.148, 12.163], [0.445, 1.126, 10.113], [6.365, 6.434, 9.187], [2.219, 2.569, 6.885], [7.271, 3.165, 5.773], [0.334, 2.423, 9.164], [5.806, 7.936, 9.014], [9.401, 7.14, 5.716], [5.075, 1.674, 8.039], [8.918, 6.672, 18.915], [9.195, 10.071, 24.443], [1.923, 9.221, 19.191], [0.509, 9.873, 21.465], [5.695, 8.608, 23.049], [9.048, 5.794, 20.792], [2.195, 0.83, 22.863], [2.196, 3.356, 23.051], [7.446, 0.865, 24.818], [7.402, 2.963, 18.811], [0.272, 0.881, 19.114], [10.377, 4.436, 20.672], [7.444, 7.489, 23.339], [3.944, 6.115, 24.81], [6.975, 5.768, 17.162], [3.857, 2.948, 19.462], [2.196, 10.073, 24.444], [3.946, 8.923, 24.87], [9.193, 0.825, 22.86], [3.802, 8.204, 19.587], [8.639, 2.145, 20.111], [8.185, 1.113, 17.609], [1.576, 10.191, 14.516], [7.372, 7.184, 21.171], [5.43, 0.332, 20.715], [3.946, 0.865, 24.814], [2.196, 8.606, 23.052], [5.521, 9.309, 19.27], [5.696, 6.082, 22.858], [0.232, 3.042, 19.44], [3.945, 2.24, 23.343], [9.195, 3.351, 23.054], [5.696, 4.824, 24.439], [7.442, 3.675, 24.869], [3.944, 7.491, 23.341], [1.505, 0.182, 17.698], [7.444, 8.923, 24.866], [2.379, 5.41, 17.155], [3.74, 9.729, 21.0], [0.447, 3.672, 24.869], [5.743, 1.867, 19.395], [5.696, 10.074, 24.443], [9.197, 8.602, 23.051], [0.443, 6.113, 24.819], [9.443, 0.3, 20.729], [7.323, 4.558, 20.31], [9.199, 6.075, 22.858], [2.038, 0.398, 20.823], [2.19, 6.079, 22.86], [3.946, 3.674, 24.869], [10.436, 8.956, 17.292], [0.494, 7.634, 19.079], [0.445, 7.486, 23.344], [2.51, 6.834, 18.719], [5.589, 5.61, 20.871], [4.204, 7.168, 21.177], [0.446, 8.922, 24.871], [7.445, 6.116, 24.81], [2.083, 3.809, 18.782], [2.195, 4.823, 24.442], [7.444, 2.238, 23.344], [0.185, 7.096, 20.939], [4.163, 4.349, 20.805], [0.446, 2.237, 23.343], [5.695, 3.357, 23.049], [2.922, 9.362, 16.479], [8.624, 4.377, 15.344], [0.654, 2.02, 21.213], [5.698, 0.831, 22.862], [9.196, 4.822, 24.443], [0.443, 0.863, 24.815], [9.111, 7.411, 15.819], [3.877, 1.815, 21.202], [9.092, 5.584, 17.036], [4.437, 6.095, 16.967], [8.826, 9.996, 15.679], [1.136, 3.776, 16.218], [9.635, 7.706, 12.028], [9.359, 9.091, 19.633], [3.545, 3.739, 16.317], [9.008, 0.933, 16.377], [2.46, 1.523, 16.503], [5.413, 4.304, 18.482], [7.654, 3.213, 15.378], [5.612, 5.7, 17.807], [2.824, 1.152, 19.001], [7.381, 10.182, 20.831], [6.859, 3.094, 16.637], [6.766, 3.218, 14.112], [2.951, 9.535, 14.99], [0.461, 6.117, 17.525], [10.489, 1.122, 16.51], [9.058, 8.701, 16.601], [7.825, 8.715, 17.485], [9.206, 3.861, 18.149], [7.47, 8.48, 19.525], [2.343, 2.914, 15.897], [5.63, 6.722, 19.035], [2.431, 6.115, 15.265]]}, "structure_after_r2SCAN": {"cell_angstrom": [10.5, 10.5, 30.0], "elements": "O Si O O O O O O O O O O O Si Si Si O O Si Si O O O O Si Si O Si Si O Si O Si O O O O Si O Si Si O O O Si O O O O O Si O O O O O O O Si O Si O Si O O Si Si Si Si O O O O Hf O O O Hf O O O Hf O O Hf O O Hf Hf O O Hf O O O O Hf O O O O Hf Hf O Hf O Hf Hf O Hf O O O Hf O O Hf O O Hf O O O Hf Hf O Hf O O O O Hf Hf O O Hf O O O O O Hf O O O Zr O O O O O O P O O P P O O O O P O O P O O Zr P O O", "tags": "100110001110111100110010000011100110110001111101011010011110000111001100121121222111221122211111122121222221211212221121221121112212211221112221111111111111111111111111111", "positions_angstrom": [[7.715, 9.782, 11.451], [8.002, 7.991, 6.015], [7.133, 3.147, 7.386], [7.99, 6.516, 9.461], [1.152, 6.641, 10.444], [8.863, 3.274, 5.478], [6.727, 7.056, 5.629], [1.797, 2.548, 8.465], [8.79, 1.691, 15.01], [4.269, 6.052, 12.958], [3.438, 7.918, 9.967], [3.029, 1.208, 6.551], [10.204, 10.202, 12.073], [6.604, 0.382, 10.952], [9.686, 3.716, 11.587], [3.003, 6.685, 13.79], [7.755, 9.486, 5.354], [6.931, 1.698, 5.129], [4.704, 5.238, 11.619], [2.608, 0.989, 13.606], [6.109, 5.636, 7.761], [7.339, 0.576, 7.49], [10.281, 3.639, 10.067], [2.779, 5.827, 8.367], [5.842, 5.8, 6.174], [6.678, 1.872, 8.257], [9.803, 2.257, 7.934], [6.895, 0.259, 5.931], [4.635, 8.922, 9.43], [1.614, 6.774, 12.956], [0.407, 6.572, 11.905], [10.271, 7.116, 8.146], [10.006, 3.238, 6.616], [2.041, 0.997, 12.11], [5.395, 3.839, 12.081], [5.298, 10.439, 5.933], [5.784, 5.825, 10.548], [6.728, 2.991, 12.454], [10.113, 4.796, 7.061], [2.876, 5.554, 6.767], [8.895, 7.682, 8.805], [7.039, 1.508, 9.798], [8.062, 3.563, 11.705], [5.276, 10.024, 10.488], [9.222, 9.118, 11.378], [10.314, 2.391, 12.322], [8.03, 8.326, 7.6], [3.325, 5.245, 10.762], [1.516, 6.285, 6.182], [2.587, 2.515, 14.129], [0.468, 1.05, 11.673], [4.183, 9.732, 8.099], [6.388, 1.422, 12.189], [0.881, 2.665, 5.966], [4.234, 6.1, 6.044], [9.37, 8.858, 9.791], [4.032, 0.191, 13.996], [3.514, 8.28, 13.886], [2.661, 6.448, 9.866], [3.01, 3.944, 6.574], [10.464, 6.344, 6.722], [6.355, 4.455, 5.359], [4.367, 0.51, 7.137], [10.19, 5.132, 12.158], [0.393, 1.1, 10.068], [6.386, 6.423, 9.178], [2.219, 2.569, 6.885], [7.271, 3.165, 5.773], [0.336, 2.417, 9.155], [5.82, 7.922, 9.009], [9.401, 7.14, 5.716], [5.075, 1.674, 8.039], [9.341, 6.51, 18.743], [9.671, 9.848, 24.261], [2.394, 9.096, 18.938], [0.99, 9.662, 21.217], [6.17, 8.384, 22.868], [9.517, 5.617, 20.614], [2.67, 0.607, 22.681], [2.671, 3.132, 22.87], [7.921, 0.641, 24.637], [7.864, 2.799, 18.675], [0.687, 0.732, 18.896], [10.84, 4.25, 20.506], [7.92, 7.266, 23.158], [4.419, 5.892, 24.629], [7.411, 5.61, 16.981], [4.322, 2.797, 19.325], [2.671, 9.849, 24.262], [4.422, 8.7, 24.689], [9.669, 0.602, 22.678], [4.274, 8.046, 19.414], [9.103, 1.967, 19.947], [8.587, 0.94, 17.438], [1.817, 10.183, 14.34], [7.841, 6.994, 20.995], [5.9, 0.15, 20.53], [4.421, 0.642, 24.633], [2.671, 8.382, 22.87], [5.981, 9.16, 19.073], [6.171, 5.858, 22.676], [0.696, 2.881, 19.264], [4.42, 2.017, 23.162], [9.67, 3.127, 22.873], [6.171, 4.601, 24.258], [7.918, 3.452, 24.688], [4.419, 7.268, 23.159], [1.924, 0.082, 17.497], [7.92, 8.7, 24.684], [2.802, 5.304, 17.067], [4.203, 9.545, 20.814], [0.922, 3.449, 24.688], [6.203, 1.718, 19.245], [6.172, 9.85, 24.261], [9.672, 8.379, 22.87], [0.918, 5.89, 24.638], [9.9, 0.116, 20.55], [7.788, 4.38, 20.135], [9.674, 5.851, 22.677], [2.511, 0.221, 20.63], [2.665, 5.856, 22.679], [4.421, 3.451, 24.687], [10.85, 8.831, 17.094], [0.926, 7.535, 18.925], [0.92, 7.262, 23.163], [2.958, 6.689, 18.603], [6.052, 5.435, 20.688], [4.684, 6.988, 20.987], [0.921, 8.698, 24.689], [7.92, 5.893, 24.629], [2.558, 3.676, 18.61], [2.67, 4.6, 24.261], [7.919, 2.014, 23.163], [0.636, 6.914, 20.752], [4.636, 4.16, 20.692], [0.921, 2.014, 23.162], [6.17, 3.134, 22.867], [3.312, 9.326, 16.193], [8.988, 4.198, 15.186], [1.117, 1.82, 21.017], [6.173, 0.608, 22.68], [9.671, 4.599, 24.261], [0.918, 0.639, 24.633], [9.548, 7.258, 15.637], [4.338, 1.612, 21.02], [9.543, 5.428, 16.875], [4.873, 5.984, 16.818], [9.211, 9.838, 15.488], [1.49, 3.704, 16.093], [9.709, 7.694, 12.032], [9.798, 8.922, 19.442], [3.912, 3.691, 16.037], [9.38, 0.781, 16.185], [2.832, 1.467, 16.286], [5.816, 4.189, 18.335], [7.988, 3.067, 15.26], [6.053, 5.568, 17.638], [3.251, 1.037, 18.801], [7.839, 9.999, 20.645], [7.248, 2.949, 16.549], [6.997, 3.124, 14.067], [3.214, 9.517, 14.719], [0.888, 6.008, 17.417], [10.857, 1.013, 16.284], [9.478, 8.549, 16.415], [8.249, 8.547, 17.305], [9.657, 3.699, 17.976], [7.915, 8.292, 19.338], [2.691, 2.863, 15.706], [6.119, 6.59, 18.863], [2.722, 6.153, 15.235]]}, "run_times": ["melt and quench of 2 cells with the learned potential PET-MAD, 64 runs (171 atoms): 2,041 to 5,690 s each on 4 vCPUs (AMD EPYC, Intel Xeon).", "r²SCAN relaxation, 128 runs (171 atoms): 149 to 889 s each on 16 vCPUs (AMD EPYC, Intel Xeon).", "HSE06 single point, 4 runs (171 atoms): 454 to 640 s each on 16 vCPUs (AMD EPYC, Intel Xeon)."]}